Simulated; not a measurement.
{"formula": "VFeBeGa", "space_group": "F-43m", "property": "orbital make-up of the electronic states", "method": {"name": "r²SCAN, with Löwdin's projections of the states", "program": "our DFT code", "known_error": "In our tests on 61 crystals, our DFT code and VASP agreed within 0.05 eV on a centre and 1 point on a share nine times in ten, but another choice of orbitals often changes a share by 10 to 60% of itself, and typically moves a centre by 0.1 eV, or by 0.3 for an early metal's d and 0.7 for a metal's p."}, "notes": ["Our DFT code projects the states on free atoms' orbitals, made orthogonal by Löwdin's method, and our own script averages over energy, so counts and shares are approximate.", "A shell's centre is the mean energy of the middle 80% of its filled states, over all its element's atoms, and its marks are the means around their 10% and 90% points. Its count includes its share of the bonds, so a formally empty shell has one too.", "Energies are from the Fermi level, and states are counted down to −12 eV, or −17 for V 3d, Ga 4s and Ga 4p. A shell may have gaps between its marks, so its centre is a mean and needn't be a level. Weight in a distant band can pull a mark far out, and the centre too.", "Densities of states are of both spins, and are converged to about 5%, except beside narrow peaks and in dips. Those at the Fermi level are averaged over about 0.1 eV, so beside a steep edge they take in its tail.", "The rest of the states lies in shells that aren't named, such as most elements' outer s, or in no orbital, as between the atoms. Most metals' empty p shells aren't projected on, so their neighbours' counts and shares take in part of that weight.", "The remaining notes are on the crystal's structure and ground state.", "r²SCAN puts the magnetic metals Cr, Fe and Co too low in energy beside many of their compounds, so one that has been made can seem unstable, most of all where that element is among its competing phases.", "r²SCAN can give a metal moments that are too large, or that the real one lacks, and can choose the wrong order."], "caution": "The crystal's structure or ground state is in some doubt; see the notes after the results.", "values": {"filled_shells": {"V 3d": {"electrons_per_atom": 4.0, "centre_eV": -2.25, "lower_mark_eV": -4.9, "upper_mark_eV": -0.9}, "Fe 3d": {"electrons_per_atom": 6.9, "centre_eV": -2.31, "lower_mark_eV": -4.3, "upper_mark_eV": -1.1}, "Ga 4s": {"electrons_per_atom": 0.9, "centre_eV": -8.5, "lower_mark_eV": -10.3, "upper_mark_eV": -5.0}, "Ga 4p": {"electrons_per_atom": 2.4, "centre_eV": -4.33, "lower_mark_eV": -7.1, "upper_mark_eV": -1.5}}, "states_at_the_fermi_level_per_eV_per_atom": 0.098, "mean_states_per_eV_per_atom_in_ranges_from_the_fermi_level": {"−1.5 to 0 eV": 0.45, "−0.3 to 0 eV": 0.1, "0 to 0.3 eV": 0.23, "0 to 1.5 eV": 0.91}, "shares_at_the_fermi_level_percent": {"V 3d": 47, "Fe 3d": 37, "Ga 4p": 5, "the rest": 11}, "states_at_the_fermi_level_per_eV_per_atom_of_its_element": {"V 3d": 0.18, "Fe 3d": 0.14, "Ga 4s": 0.0, "Ga 4p": 0.02}}, "structure": {"cell": {"a": 5.647}, "sites": [["V", "4a", 0, 0, 0], ["Fe", "4c", 0.25, 0.25, 0.25], ["Be", "4d", 0.75, 0.75, 0.75], ["Ga", "4b", 0.5, 0.5, 0.5]], "relaxed_in": "r²SCAN", "starting_structure": "a calculated one from the Open Quantum Materials Database"}, "ground_state": {"method": "r²SCAN", "program": "our DFT code", "energy_above_hull_meV_per_atom": 129, "magnetic_order": "antiferromagnetic"}, "notes_on_the_results": {"notes": ["Within 1.5 eV of the Fermi level the density of states, per eV and atom and averaged over about 0.1 eV, is highest (1.44) at +0.60 eV. Within 1.5 eV of the Fermi level it is lowest (0.079) at −0.05 eV.", "The remaining notes are on the crystal's structure and ground state.", "In its magnetic order, a distortion strains the crystal by up to 0.3% and shifts atoms by up to 0.01 Å, which is averaged out in the structure that is given."]}, "run_times": {"this_property": ["Our DFT code, r²SCAN single point with density of states (8 atoms, 10×10×10 k-mesh, 19×19×19 k-mesh for the density of states, spin-polarised): 86 s on 16 vCPUs (Intel Xeon)."]}}